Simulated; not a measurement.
{"formula": "BaGaGe", "space_group": "P6_3/mmc", "property": "electron–phonon coupling and superconductivity", "method": {"name": "An attempt at harmonic phonons and their coupling to the electrons by linear response in r²SCAN, without spin–orbit coupling, and then at the isotropic Eliashberg equations, with an assumed μ* of 0.13, the conventional value (arXiv:cond-mat/9604124), which we take at the phonons' root mean square energy", "program": "dft", "known_error": "In our tests, several metals that have been made had an imaginary phonon in PBEsol, and of the 48 that didn't, three had one in r²SCAN."}, "notes": ["The DFT code relaxed the crystal again in r²SCAN, where its volume is the same. Linear response gave its harmonic phonons and their coupling to the electrons, on a mesh that stands for a supercell 17 Å wide. The electrons' smearing of 0.4 eV, with which the phonons were calculated, can hide a weak charge-density wave. For the sums over the Fermi surface, the phonons and their coupling were interpolated onto a much denser mesh."], "caution": "Some of these results are doubtful; see the notes after them.", "structure": {"cell": {"a": 4.33, "c": 20.593}, "sites": [["Ba", "2a", 0, 0, 0], ["Ba", "2b", 0, 0, 0.25], ["Ga", "4f", "1/3", "2/3", 0.1351], ["Ge", "4f", "1/3", "2/3", 0.6165]], "relaxed_in": "r²SCAN", "starting_structure": "a calculated one from the Materials Project"}, "values": {"electron_phonon_coupling_lambda": null, "superconducting_temperature_K": null}, "ground_state": {"method": "r²SCAN", "program": "dft", "energy_above_hull_meV_per_atom": 0, "magnetic_order": "none"}, "notes_on_the_results": {"notes": ["No value is given. Its phonons are real at the calculated wavevectors but come out imaginary between them, as they do in a crystal that is nearly unstable, or on a mesh that is too coarse. There were 2 runs, in which the phonons' mesh, the k-points and the Fermi surface's mesh stood for supercells of the following widths. At 13, 39 and 104 Å, some phonons came out imaginary between the calculated wavevectors, and λ was 2.04. At 17, 35 and 104 Å, some phonons came out imaginary between the calculated wavevectors, and λ was 1.88. No larger mesh was tried, by our limits on a calculation's memory and time.", "The run's numbers follow all the same. They may be far off.", "Coupling: λ = 1.88, with 0.44 states per eV per atom at r²SCAN's Fermi level. The phonons that couple have a logarithmic mean of 5.3 meV and a root mean square of 7.5 meV, so λ⟨ω²⟩ = 106 meV². That product goes inversely as the mass of the atoms that move, so it weighs light atoms most, and compares the strength of scattering only between crystals of like masses. The highest phonon is 29.4 meV.", "Phonons under 4.8 meV give half of λ. By wavevector, the 38% of the zone that couples most strongly gives half. The three lowest of the 36 branches give 66%. By the atoms that move, Ba gives 0.28, Ga gives 1.24 and Ge gives 0.37.", "Transition: the isotropic Eliashberg equations give 8.7 K with an assumed repulsion of μ* = 0.13 at the phonons' root mean square energy, 9.7 K with 0.10 and 7.8 K with 0.16. McMillan's formula gives 7.9 K, and Allen and Dynes's 9.3 K.", "The anisotropic equations, which let the gap vary over the Fermi surface as it can in a clean crystal, and follow the density of states away from the Fermi level, give 8.8 K. At a quarter of that temperature, the middle 90% of the states at the Fermi level have gaps of 1.56 to 2.07 meV, a spread of 29% of their mean.", "The coupling makes the electrons 1 + λ = 2.88 times as heavy, and with that their heat capacity over the temperature is γ = 9.06 mJ/(mol K²) per formula unit. The bands alone give a plasma energy of E = 3.3 eV and a Fermi speed of v = 0.51 × 10⁶ m/s, in the mean over directions. Without defects, the London penetration depth is then ħc√(1 + λ)/E = 102 nm. Mitrović's fit gives a superconducting gap of Δ = 1.75 meV for the isotropic transition, and so a coherence length of ħv/(πΔ(1 + λ)) = 21.2 nm.", "With an eighth of the points on the mesh for the Fermi surface, λ comes out within 1%, and the transition within 0.1 K. The full mesh's density of states is within 3% of the converged one. These numbers are from the run at 17, 35 and 104 Å. At q = (0, 0, 0.5) and q = (0.5, 0, 0.5) in the reciprocal axes of the cell that is given, where a distortion would double the primitive cell, the phonons are merely interpolated, so an instability there could be missed. The usual correction of the interpolated phonons, from a finer mesh of k-points, couldn't be had, so they are interpolated plainly, which can put λ a fifth or more off.", "Its λ is over 1.3, and one so large is often overstated. In our test, three compounds with one got about two to four times the λ that measurements give.", "The remaining notes are on the crystal's structure and ground state.", "An estimate puts this formula's other structure higher. It rests on a stored DFT result in the DFT code's r²SCAN+rVV10, shifted by a fit to the scale of the DFT code's r²SCAN. Only the shift depends on a structure that a learned potential relaxed."]}, "run_times": {"this_property": ["r²SCAN single point (12 atoms, 54 k-points): 8 s on 4 vCPUs (Intel Xeon 6975P-C).", "r²SCAN single point (12 atoms, 432 k-points): 8 s on 16 vCPUs (AMD EPYC).", "r²SCAN relaxation (12 atoms, 162 k-points, 2 steps): 18 s on 4 vCPUs (Intel Xeon Platinum 8375C).", "r²SCAN DFPT electron–phonon coupling with its ground state, Boltzmann resistivity and Eliashberg equations, 2 runs (12 atoms): 20 min (128 k-points, 16-point q-mesh, 3,456-point fine k- and q-mesh) and 54 min (243 k-points, 9-point q-mesh, 4,608-point fine k- and q-mesh) on 60 vCPUs (Intel Xeon).", "Together these used 74 vCPU-hours."]}}